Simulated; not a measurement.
{"series": "A free film of polar orthorhombic (Pca2₁) HfO2 with (011) faces, 8 layers of cations thick, at its crystal's own lattice, with 4 × (H2O taken up) on each face of the cell", "what_changes": "what cancels the polarisation's bound charge", "about": "These values are gathered from the members' own records, and the series may have further members that aren't given here. A pair of members is compared in the methods that have both. The methods disagree on it if two put it in opposite orders, each by more than any stated margin, and it's otherwise too close to tell if one is within that margin. Signs are counted likewise. A percentage is null where the mean size is within the margin. Agreement between methods doesn't show that they're right.", "quantities": [{"quantity": "the film's energy over the compound's usual crystal, against free H2O at 0 K, in meV per cation", "methods_and_checks": [{"for": ["nothing"], "about": "Single points, in VASP unless another code is named, on r²SCAN+rVV10 structures that the learned potential PET-MAD searched, at 0 K with static nuclei. One-shot HSE06 is HSE06's energy and levels on r²SCAN+rVV10's orbitals, without self-consistency. r²SCAN+rVV10's adsorption energies of water, with no vibrations, against 10 heats measured on oxides' powders: 39% off on average (our mark is 25%), and 10 are too large in size; the changes between them are 59% off (mark 50%), and 26 of 33 go the right way. This missed our marks. r²SCAN+rVV10's adsorption energies of water and ammonia, with no vibrations, against 6 from thermal desorption off single faces of TiO2 and MgO: 24% off on average (our mark is 25%), and 5 are too large in size; the changes between them are 40% off (mark 50%), and 6 of 6 go the right way. This met our marks. r²SCAN+rVV10's surface energies with water, against 7 measured on powders: 62% off on average (our mark is 25%), and 0 are too large in size; the changes between them are 92% off (mark 50%), and 13 of 17 go the right way. This missed our marks. A search with twice the effort, from another seed, found a lower form, by over 0.02 J/m², in 3 of 34 films with an ending or moved ions that keep their phase. The largest gain was 0.09 J/m², or 8% of their mean surface energy. The records give the forms so found, but a film with no such start may have missed as much."}, {"for": ["1 × (H⁺ taken off on the polarisation's positive face and H⁺ added on its negative one)"], "about": "Single points, in VASP unless another code is named, on r²SCAN+rVV10 structures that the learned potential PET-MAD searched, at 0 K with static nuclei. One-shot HSE06 is HSE06's energy and levels on r²SCAN+rVV10's orbitals, without self-consistency. It hasn't been checked against measurements. A search with twice the effort, from another seed, found a lower form, by over 0.02 J/m², in 3 of 34 films with an ending or moved ions that keep their phase. The largest gain was 0.09 J/m², or 8% of their mean surface energy. The records give the forms so found, but a film with no such start may have missed as much."}], "members": [{"member": "nothing", "note": "Its faces have over 11 μC/cm² of uncancelled charge. The bare film that its change counts from is only metastable, 0.36 J/m² over one that has left the phase, in r²SCAN+rVV10. Some of its molecules are on no cation, and its levels depend on how those are turned, so they aren't compared.", "r²SCAN+rVV10": -40.9, "r²SCAN": -30.7, "PBEsol": -60.8, "LDA": -193.8, "one-shot HSE06": 17.8}, {"member": "1 × (H⁺ taken off on the polarisation's positive face and H⁺ added on its negative one)", "note": "The bare film that its change counts from is only metastable, 0.36 J/m² over one that has left the phase, in r²SCAN+rVV10. Some of its molecules are on no cation, and its levels depend on how those are turned, so they aren't compared.", "r²SCAN+rVV10": -85.9, "r²SCAN": -73.7, "PBEsol": -111.5, "LDA": -244.5, "one-shot HSE06": -22.2}], "agreement": {"margin": 3.0, "all methods": {"on_each_member's_sign": {"agree": 1, "disagree": 1}, "on_each_pair's_order": {"agree": 1, "disagree": 0}}, "r²SCAN against r²SCAN+rVV10": {"on_each_member's_sign": {"agree": 2, "disagree": 0}, "on_each_pair's_order": {"agree": 1, "disagree": 0}, "mean_difference": 11.2, "mean_absolute_difference_as_percent_of_the_mean_size": 17.7, "mean_absolute_difference_in_changes_between_members_as_percent_of_their_mean_size": 4.4}, "PBEsol against r²SCAN+rVV10": {"on_each_member's_sign": {"agree": 2, "disagree": 0}, "on_each_pair's_order": {"agree": 1, "disagree": 0}, "mean_difference": -22.7, "mean_absolute_difference_as_percent_of_the_mean_size": 35.9, "mean_absolute_difference_in_changes_between_members_as_percent_of_their_mean_size": 12.7}, "LDA against r²SCAN+rVV10": {"on_each_member's_sign": {"agree": 2, "disagree": 0}, "on_each_pair's_order": {"agree": 1, "disagree": 0}, "mean_difference": -156.0, "mean_absolute_difference_as_percent_of_the_mean_size": 245.7, "mean_absolute_difference_in_changes_between_members_as_percent_of_their_mean_size": 12.7}, "one-shot HSE06 against r²SCAN+rVV10": {"on_each_member's_sign": {"agree": 1, "disagree": 1}, "on_each_pair's_order": {"agree": 1, "disagree": 0}, "mean_difference": 61.2, "mean_absolute_difference_as_percent_of_the_mean_size": 96.5, "mean_absolute_difference_in_changes_between_members_as_percent_of_their_mean_size": 11.1}}}, {"quantity": "the polar shift in the film's middle, as a percentage of the crystal's", "methods_and_checks": ["Single points, in VASP unless another code is named, on r²SCAN+rVV10 structures that the learned potential PET-MAD searched, at 0 K with static nuclei. One-shot HSE06 is HSE06's energy and levels on r²SCAN+rVV10's orbitals, without self-consistency. It hasn't been checked against measurements. A search with twice the effort, from another seed, found a lower form, by over 0.02 J/m², in 3 of 34 films with an ending or moved ions that keep their phase. The largest gain was 0.09 J/m², or 8% of their mean surface energy. The records give the forms so found, but a film with no such start may have missed as much. With hydrogen on the faces, the levels depend on which of several nearly tied arrangements is lowest. In 33 of our first 94 watered films with several forms, those within 0.1 eV of each other differed by over 0.5 eV in the vacuum's step, and by up to 1.9 eV, or 30% of an ionisation energy."], "members": [{"member": "nothing", "note": "Its faces have over 11 μC/cm² of uncancelled charge. The bare film that its change counts from is only metastable, 0.36 J/m² over one that has left the phase, in r²SCAN+rVV10. Some of its molecules are on no cation, and its levels depend on how those are turned, so they aren't compared.", "r²SCAN+rVV10": 65.0}, {"member": "1 × (H⁺ taken off on the polarisation's positive face and H⁺ added on its negative one)", "note": "The bare film that its change counts from is only metastable, 0.36 J/m² over one that has left the phase, in r²SCAN+rVV10. Some of its molecules are on no cation, and its levels depend on how those are turned, so they aren't compared.", "r²SCAN+rVV10": 104.0}]}]}